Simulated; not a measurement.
{"formula": "Sr2InNbO6", "space_group": "P2_1/c", "property": "relaxed structure and ground state", "method": {"name": "r²SCAN+rVV10", "program": "dft", "in_general": "The crystal is relaxed with density functional theory in a plane-wave PAW code, using r²SCAN+rVV10, with spin. That is r²SCAN, a meta-GGA functional, with the nonlocal rVV10 term for dispersion forces. DFT starts from a learned potential's guess (PET-MAD or PET-OMat) where that lies near the starting structure, and from the starting structure too where the guess goes far. A few collinear magnetic orders are tried wherever a moment survives, and the relaxation keeps the starting symmetry unless such an order lowers it. All this is at 0 K, for perfectly ordered crystals, without zero-point energy, spin–orbit coupling or a Hubbard U."}, "values": {"volume_Å3_per_atom": 13.31, "density_g_per_cm3": 5.98, "formation_energy_eV_per_atom": -2.963, "cohesive_energy_eV_per_atom": 6.0, "band_gap_eV": 4.26, "least_direct_gap_eV": 4.41, "magnetic_order": "none"}, "structure": {"cell": {"a": 5.72, "b": 5.75, "c": 9.918, "beta": 125.31}, "sites": [["Sr", "4e", 0.2436, 0.0299, 0.7497], ["In", "2a", 0, 0, 0], ["Nb", "2d", 0.5, 0, 0.5], ["O", "4e", 0.1902, 0.2062, 0.4641], ["O", "4e", 0.2573, 0.7254, 0.4619], ["O", "4e", 0.3307, 0.016, 0.2602]], "relaxed_in": "r²SCAN+rVV10", "starting_structure": "a measured one from the Crystallography Open Database", "before_relaxation": {"space_group": "P2_1/c", "cell": {"a": 5.735, "b": 5.742, "c": 9.933, "beta": 125.26}, "sites": [["Sr", "4e", 0.2468, 0.0214, 0.7514], ["In", "2a", 0, 0, 0], ["Nb", "2d", 0.5, 0, 0.5], ["O", "4e", 0.1906, 0.2121, 0.4663], ["O", "4e", 0.2542, 0.7243, 0.4663], ["O", "4e", 0.328, 0.0134, 0.2606]]}}, "measured": ["Measured at an unlisted temperature: a = 5.735 Å, b = 5.742 Å, c = 9.933 Å and β = 125.26° (Journal of Solid State Chemistry 179, 551, 2006; COD 1528928). The relaxed volume is 0.3% smaller. In the measured cell, the relaxed fractional coordinates put every atom within 0.06 Å of its measured place."], "notes_on_the_results": {"notes": ["Relaxed Sr₂InNbO₆: space group P2_1/c, 20 atoms in the primitive cell, 13.31 Å³ per atom, 5.98 g/cm³", "Neighbours: Sr has 10 O at 2.51 to 3.24 Å [2 more O at 3.37 to 3.39 Å]. In has 6 O at 2.15 Å [InO₆ octahedron]. Nb has 6 O (2 at 1.98 and 4 at 1.99 Å) [NbO₆ octahedron]. O1 has 1 Nb at 1.99 Å, 1 In at 2.15 Å (Nb–O–In 158°) and 3 Sr (1 at 2.53, 1 at 2.77 and 1 at 2.85 Å). O2 has 1 Nb at 1.99 Å, 1 In at 2.15 Å (Nb–O–In 157°) and 3 Sr (1 at 2.53, 1 at 2.76 and 1 at 2.86 Å). O3 has 1 Nb at 1.98 Å, 1 In at 2.15 Å (Nb–O–In 157°) and 4 Sr (2 at 2.51 to 2.65 and 2 at 3.17 to 3.24 Å). The shortest Sr–In distance is 3.38 Å and Sr–Nb 3.38 Å.", "Formation energy: −2.963 eV per atom, from fcc Sr (space group Fm-3m, ferromagnetic in r²SCAN+rVV10, unlike the real metal; the moments lower it by about 8 meV per atom), fcc In (space group Fm-3m), bcc Nb (space group Im-3m) and O₂ molecules.", "Magnetism: no moments survive from a start with parallel spins.", "Band gap (r²SCAN+rVV10): 4.26 eV, indirect, from a point near k = (0.29, 0.27, −0.33) to Γ. The least direct gap is 4.41 eV, at the zone-boundary point k = (0.5, 0, −1). Here k is in the reciprocal axes of the conventional cell."]}, "run_times": {"this_calculation": ["r²SCAN+rVV10 single point, 2 runs (20 atoms): 6 s (36 k-points, spin-polarised) and 7 s (150 k-points) on 16 vCPUs (AMD EPYC).", "r²SCAN+rVV10 relaxation (20 atoms, 36 k-points, 5 steps): 7 s on 16 vCPUs (AMD EPYC).", "r²SCAN+rVV10 single point with band energies, 3 runs (20 atoms, 36 k-points): from 16 s (bands at 36 k-points) to 19 s (bands at 97 k-points) on 16 vCPUs (Intel Xeon), summing to 51 s.", "Together these used 19 vCPU-minutes."]}}